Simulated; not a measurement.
{"property": "formation energy and charge levels of a defect in a 2D semiconductor or insulator", "host": "monolayer PdSe₂ (pentagonal)", "formula": "PdSe2", "defect": "a vacancy on a site of Pd beside an adatom of H", "symbol": "v_Pd–H_ad", "series": ["Atoms on a site of Pd, beside an adatom of H, in monolayer PdSe₂, with what is put in changing", "Monolayers with a vacancy on the site of a cation beside H as an adatom, with the host changing"], "method": "Plane-wave PAW DFT in our DFT code, on a free-standing monolayer that repeats only in its plane, with no symmetry and no vibrations. r²SCAN+rVV10 made 122 rough relaxations in a cell of 48 sites at one k-point, from different sites, remade bonds, random moves and net spins, and from the lowest neutral shapes among 120 relaxations in a learned potential. The search had no starts from the learned potential PET-MAD. In 3,051 other cases its starts gave a neutral form over 0.1 eV (4% of a typical gap) below the other first starts' in 1.0%, and such a form of another defect in 2.4%. That test covered only neutral states. r²SCAN+rVV10 relaxed the lowest few at each charge in the main cell of 72 sites at Γ, and HSE06, which has no dispersion here, relaxed the lowest few of those, and each charge's shape at the next. r²SCAN+rVV10 also tried HSE06's lowest. rev-vdW-DF2 relaxed only r²SCAN+rVV10's lowest, or failing that HSE06's. Each of these three functionals has its own lattice, which is held. Forces were brought under 0.025 eV/Å. The charges from −2 to +2 were tried. The screened hybrid is a single point on HSE06's structure. It is r²SCAN with a share of exact exchange that follows the sheet's calculated screening, from 7% at short range to 100% at long range. Spin–orbit coupling is only in the values that name it, which are single points with any moment along the normal. Each listed charge's lowest state in the main cell was tested by our DFT code's search for lower electronic states. A charged cell is corrected to a lone defect by our own form of the dielectric-slab correction (after Komsa and others, Phys. Rev. X 4, 031044), with r²SCAN+rVV10's static polarisabilities and the far atoms' potentials.", "lab_check_and_known_error": "This kind missed its lab check for levels, sites and ionisation energies, and passed it for the type of doping. The levels were measured by tunnelling in Mo and W dichalcogenides on substrates, while these sheets are free, and are themselves uncertain by 0.1 to 0.35 eV. With spin–orbit shifts added, HSE06's one-electron levels missed 21 measured depths by 0.30 eV on average (14% of the gap, against a mark of 10%), mostly by being shallower, and ordered 87% of clearly different pairs rightly. Its charge transition levels missed 12 by 0.29 eV (15%), the screened hybrid's by 0.27 (14%), and both ordered only 55% rightly. HSE06 had the measured type of doping in 24 of 26 cases, and the site, shape or spin in 10 of 14, some of them measured on thicker crystals, and two hosts' ionisation energies missed by 3% on average. Before doubtful measurements were set aside those were 25 of 29, 10 of 15 and, for three hosts, 6%. No formation energy was checked against a measurement. In r²SCAN+rVV10, and mostly in Mo and W dichalcogenides, a cell about twice as large moved formation energies and levels by 0.02 eV on average (under 1% of the mean energy or gap), though a shallow carrier's can move by 0.2. In that functional VASP repeated 49 formation energies to 0.02 eV on average (0.7% of their mean size), and 99 levels to under 0.01 eV (0.3% of the gap). In 59 cases from across this kind, a search with three times the starts found an HSE06 state that was over 0.1 eV lower (4% of a typical gap) at 10 of 195 charges, by up to 0.85 eV, though at none in a Mo or W dichalcogenide.", "definitions": "A defect counts as named while its guests stay near their sites and no other atom leaves its own by most of a bond. Other defects of the same atoms, such as swaps, weren't searched in full. Charge transition levels are thermodynamic, between the lowest shapes and spins found at each charge, and include the weakly screened energy of charging a sheet in vacuum. Of the band gaps, only the screened hybrid's and G₀W₀'s have that energy too, so a level just beyond another method's edge (a negative depth) can be inside a free sheet's gap. The screened hybrid's depths can be a few tenths of an eV too large, as its gap is mostly wider than G₀W₀'s and lacks spin–orbit coupling. A substrate or a dielectric would narrow the gap, and make donors and acceptors shallower. A carrier spreads over the cell if its mean weight on the outer half of the atoms is over 60% of that on all. A charge that is only such a carrier isn't counted, and a method that doesn't hold a charge has no value for its levels. A defect that is positive at mid-gap acts as a donor, and one that is negative as an acceptor, while a neutral one may still be a deep trap. There two charges are given where a level lies within 0.1 eV, and a neutral defect's spread carrier counts as given up. The screening length is 2π times the in-plane polarisability. One-electron levels are Kohn–Sham eigenvalues above that method's valence band, aligned by the far atoms with no charge correction. They're among the ten bands on either side of the last filled one, less those that spread over the cell. Without spin or spin–orbit coupling each holds two electrons. HSE06's solid reservoirs have r²SCAN+rVV10's cells, which are scaled to its own minimum unless they hold layers, chains or molecules. In a limit that is rich in one of the host's elements, the monolayer sets the other's, and no further compound is considered. A method in which the monolayer is unstable against its elements has no such limits. Heights count from the bent sheet, and nearest atoms are in Å from the defect's middle, with z along the normal. Moments are Hirshfeld's. A small v is a vacancy.", "notes": ["HSE06 suits metals poorly, so its formation energies that rest on metallic Pd are less sure, though the levels don't rest on that. In HSE06, r²SCAN+rVV10 and rev-vdW-DF2 that metal has a cohesion of about 3.0, 4.4 and 4.0 eV an atom.", "v_Pd–H_ad(+1) has another spin within 0.05 eV in HSE06, so its spin is undecided.", "v_Pd–H_ad(+1) has opposed moments in HSE06, which favours them, so it may be a broken-symmetry stand-in for the true spin state. Its largest moment is 0.5 μB there, and 0.2 in r²SCAN+rVV10.", "At the charge +2, r²SCAN+rVV10 didn't hold a further hole at the defect.", "In r²SCAN+rVV10 the level to the charge -2 lies well inside the conduction band, and isn't listed."], "host_values": {"lattice_constants_Å": {"HSE06": [5.681, 5.846], "r²SCAN+rVV10": [5.642, 5.846], "rev-vdW-DF2": [5.678, 5.882]}, "bonds_in_HSE06_Å": {"Se–Se": [2.37], "Pd–Se": [2.43, 2.44]}, "band_gap_eV": {"HSE06": 2.21, "screened hybrid": 2.8, "r²SCAN+rVV10": 1.61, "rev-vdW-DF2": 1.39, "r²SCAN+rVV10 with spin–orbit coupling": 1.6, "G₀W₀ from r²SCAN, on HSE06's structure": 2.54}, "valence_band_from_the_vacuum_eV": {"HSE06": -5.97, "screened hybrid": -6.3, "r²SCAN+rVV10": -5.61, "rev-vdW-DF2": -5.6, "r²SCAN+rVV10 with spin–orbit coupling": -5.61}, "static_screening_length_in_r²SCAN+rVV10_Å": 28.5, "formation_energy_eV_per_formula_unit": {"HSE06": -1.3, "r²SCAN+rVV10": -0.51, "rev-vdW-DF2": -0.38}}, "energy_to_part_it_into_its_two_neutral_defects_eV": {"HSE06": 1.49, "r²SCAN+rVV10": 1.17, "rev-vdW-DF2": 1.03}, "states": [{"charge": 1, "method": "HSE06", "net_spin_μB": 0, "structure": "One H lies 0.53 Å along the normal and 1.18 Å sideways from a site of Pd, with 1 Se at 1.48 Å. From it, that site's other neighbours are 3 Se at 2.72, 2.87 and 3.51 Å. The sheet bends by 0.2 Å across the cell.", "largest_moments_μB": ["Se 0.47", "Se -0.32", "Se -0.27", "Se 0.16", "Pd 0.06", "Se -0.06"], "Bader_charges_e": ["H -0.04"], "charge_correction_eV": 0.66, "nearest_atoms": ["H -0.53 -0.25 0.68", "Se -1.93 -0.48 1.12", "Se 2.57 0.97 -0.42", "Se 1.17 -1.96 -0.58", "Se -0.03 2.56 0.84", "Se -2.88 0.92 -0.55", "Pd -2.35 -2.69 0.17", "Se -0.07 -3.39 0.76", "Se 3.98 -0.46 0.79", "Se 1.16 3.89 -0.66"], "next_states_found": [{"higher_by_eV": {"HSE06": 0.02}, "net_spin_μB": 2, "structure": "One H lies 0.61 Å along the normal and 1.21 Å sideways from a site of Pd, with 1 Se at 1.49 Å. From it, that site's other neighbours are 3 Se at 2.75, 2.86 and 3.67 Å. The sheet bends by 0.2 Å across the cell."}, {"higher_by_eV": {"HSE06": 0.09}, "net_spin_μB": 0, "structure": "One H lies 0.28 Å along the normal and 1.17 Å sideways from a site of Pd, with 1 Se at 1.50 Å. From it, that site's other neighbours are 3 Se at 2.42, 2.97 and 3.38 Å."}]}, {"charge": 0, "method": "HSE06", "net_spin_μB": 1, "structure": "One H lies 0.25 Å along the normal and 1.18 Å sideways from a site of Pd, with 1 Se at 1.50 Å. From it, that site's other neighbours are 3 Se at 2.40, 3.03 and 3.50 Å.", "largest_moments_μB": ["Se 0.44", "Se 0.21", "Se 0.06", "Se 0.05"], "Bader_charges_e": ["H +0.02"], "nearest_atoms": ["H 0.47 0.35 -0.32", "Se 1.84 0.40 -0.95", "Se -2.58 -1.09 0.62", "Se -1.08 1.89 0.69", "Se 0.09 -2.63 -0.72", "Se 2.92 -1.01 0.63", "Pd 2.39 2.61 -0.10", "Se 0.13 3.29 -0.78", "Se -3.88 0.32 -0.71"], "next_states_found": [{"higher_by_eV": {"HSE06": 0.08}, "net_spin_μB": 1, "structure": "One H lies 0.07 Å along the normal and 1.07 Å sideways from a site of Pd, with 1 Se at 1.48 Å. From it, that site's other neighbours are 3 Se at 2.74, 2.79 and 3.34 Å."}]}, {"charge": -1, "method": "HSE06", "net_spin_μB": 0, "structure": "One H lies 0.41 Å along the normal and 1.17 Å sideways from a site of Pd, with 1 Se at 1.51 Å. From it, that site's other neighbours are 3 Se at 2.32, 3.12 and 3.90 Å. The sheet bends by 0.3 Å across the cell.", "Bader_charges_e": ["H +0.05"], "charge_correction_eV": 0.66, "nearest_atoms": ["H -0.47 -0.35 0.59", "Se -1.86 -0.41 1.17", "Se 1.05 -1.76 -0.47", "Se 2.80 1.09 -0.98", "Se -0.16 2.72 1.00", "Se -0.13 -3.30 0.90", "Se -2.92 1.01 -0.42", "Pd -2.40 -2.61 0.25", "Se 3.90 -0.24 0.60", "Se 1.03 3.90 -0.65"], "next_states_found": [{"higher_by_eV": {"HSE06": 0.03}, "net_spin_μB": 0, "structure": "One H lies 0.30 Å along the normal and 1.00 Å sideways from a site of Pd, with 1 Se at 1.48 Å. From it, that site's other neighbours are 3 Se at 2.87, 3.05 and 3.24 Å. The sheet bends by 0.3 Å across the cell."}]}], "lowest_neutral_shapes_of_the_search": [{"method": "r²SCAN+rVV10, roughly, in the small cell", "above_the_lowest_eV": 0.0, "net_spin_μB": 1, "structure": "One H lies 0.29 Å along the normal and 1.17 Å sideways from a site of Pd, with 1 Se at 1.52 Å. From it, that site's other neighbours are 3 Se at 2.35, 3.04 and 3.53 Å."}, {"method": "r²SCAN+rVV10, roughly, in the small cell", "above_the_lowest_eV": 0.02, "net_spin_μB": 1, "structure": "One H lies 1.04 Å sideways from a site of Pd, with 1 Se at 1.48 Å. From it, that site's other neighbours are 3 Se at 2.80 (×2) and 3.25 Å."}, {"method": "r²SCAN+rVV10, roughly, in the small cell", "above_the_lowest_eV": 0.12, "net_spin_μB": 1, "structure": "One H lies 0.62 Å beyond the sheet's outer plane of atoms, leaning from its nearest atom, with 1 Se at 1.48 Å. A site of Pd is empty, and around it Se–Se is 3.13, 3.28, 3.32 and 3.49 Å, against 3.34 and 3.55 Å in the perfect sheet. The sheet bends by 0.4 Å across the cell."}, {"method": "r²SCAN+rVV10, roughly, in the small cell", "above_the_lowest_eV": 0.13, "net_spin_μB": 1, "structure": "One H lies 1.14 Å beyond the sheet's outer plane of atoms, leaning from its nearest atom, with 1 Se at 1.48 Å. A site of Pd is empty, and around it Se–Se is 3.29, 3.37, 3.43 and 3.56 Å, against 3.34 and 3.55 Å in the perfect sheet."}], "run_times": ["r²SCAN+rVV10 single point in our DFT code (48 atoms): 26 s on 4 vCPUs (AMD EPYC).", "r²SCAN+rVV10 rough relaxations of the search, up to eight in turn, in our DFT code, 21 runs (48 atoms): 97 to 3,120 s each on 4 vCPUs (AMD EPYC 9755).", "relaxations with a learned potential, and not DFT (48 atoms): 12 s on one shared H100.", "r²SCAN+rVV10 single point in our DFT code, 5 runs (72 atoms): 35 to 411 s each on 16 vCPUs (AMD EPYC, AMD EPYC 9755).", "r²SCAN+rVV10 relaxation in our DFT code, 18 runs (72 atoms): 171 to 835 s each on 16 vCPUs (AMD EPYC 9755).", "HSE06 single point in our DFT code (72 atoms): 16 s on one H100.", "HSE06 relaxation in our DFT code, 14 runs (72 atoms): 14 to 32 s each on one H100.", "HSE06 search for a lower electronic state in our DFT code, 6 runs (72 atoms): 37 to 129 s each on one H100.", "r²SCAN+rVV10 search for a lower electronic state in our DFT code, 6 runs (72 atoms): 371 to 1,171 s each on 16 vCPUs (AMD EPYC 9755).", "screened hybrid single point in our DFT code (72 atoms): 30 s on one H200.", "screened hybrid single point with a search for a lower electronic state in our DFT code, 3 runs (72 atoms): 51 to 107 s each on one H100.", "rev-vdW-DF2 single point in our DFT code (72 atoms): 33 s on 16 vCPUs (AMD EPYC).", "rev-vdW-DF2 relaxation with a search for a lower electronic state in our DFT code, 3 runs (72 atoms): 187 to 637 s each on 16 vCPUs (AMD EPYC 9755).", "r²SCAN+rVV10 spin–orbit single point in our DFT code (72 atoms): 17 s on one H100.", "r²SCAN+rVV10 spin–orbit single point with a search for a lower electronic state in our DFT code, 3 runs (72 atoms): 20 to 40 s each on one H100."]}